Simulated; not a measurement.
{"formula": "AgSbS", "space_group": "Pnma", "property": "electronic permittivity and Born charges", "method": {"name": "HSE06 perturbation theory, with the ions held, on the structure from r²SCAN+rVV10", "program": "dft", "known_error": "In our tests of HSE06 on 19 crystals without moments, the electronic permittivity was typically 2% from the measured one, and at worst 35% too low."}, "notes": ["The structure's stability wasn't tested in HSE06.", "The values leave out spin–orbit coupling.", "The remaining notes are on the crystal's structure and ground state.", "r²SCAN+rVV10 puts Cu's and Ag's filled d levels too high, so such a compound's gap is typically 0.6 to 1.1 eV too narrow, and can close."], "caution": "Some of these results are doubtful; see the notes after them.", "structure": {"cell": {"a": 12.358, "b": 4.201, "c": 6.147}, "sites": [["Ag", "4c", 0.1783, 0.25, 0.0322], ["Sb", "4c", 0.0155, 0.25, 0.3434], ["S", "4c", 0.3328, 0.25, 0.3035]], "relaxed_in": "r²SCAN+rVV10", "starting_structure": "a calculated one from the Alexandria database"}, "values": {"electronic_permittivity": null, "refractive_index": null, "principal_refractive_indices": null, "birefringence": null, "reflectance_below_the_gap": null, "electronic_polarisability_Å3_per_formula_unit": null, "electronic_permittivity_tensor": null, "born_charges_e": null}, "ground_state": {"method": "r²SCAN+rVV10", "program": "dft", "energy_above_hull_meV_per_atom": 72, "magnetic_order": "none"}, "notes_on_the_results": {"notes": ["The numbers that follow are only as calculated, and are too unsure to count as results. The response to a field didn't converge with the k-points of our usual mesh, and no finer one was run.", "Electronic permittivity ε∞, with the ions held: 8.10 along a, 8.81 along b and 8.58 along c, with a mean of 8.50. Well below the gap and above the vibrations, the mean gives a refractive index of 2.915, and the birefringence is 0.122.", "Born charges in e, as means over directions: Ag +1.20 (principal values +1.05, +1.19 and +1.37), Sb +0.75 (principal values +0.20, +0.40 and +1.65), S −1.95 (principal values −2.55, −1.72 and −1.59).", "Where the gap without exact exchange is narrow or closed, as it is here, HSE06's electronic permittivity can be far off."]}, "run_times": {"this_property": ["HSE06 single point (12 atoms, 30 k-points): 23 s on 16 vCPUs (AMD EPYC).", "HSE06 DFPT permittivity and Born charges with their ground state (12 atoms, 30 k-points): 14 min on 32 vCPUs (AMD EPYC).", "Together these used 7.3 vCPU-hours."]}}